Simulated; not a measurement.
{"formula": "CaLaNiAu", "space_group": "Amm2", "property": "relaxed structure and formation energy", "method": {"name": "r²SCAN", "program": "our DFT code", "known_error": "On alloys and other crystals with few anions or none in our tests, it missed measured formation enthalpies by 0.05 eV per atom and volumes by 1.5% on average. Its competing phases and elements may have used any of our builds. Put on one zero, their energies agreed within 0.13 meV per atom in nine of ten, but about one magnetic run in fifty ended in another state."}, "notes": ["A learned potential took the relaxation's first steps, and DFT finished it. No distortion of lower symmetry was looked for, except any that an order of spins or orbitals brings, so the crystal may be unstable against one.", "The values with spin–orbit coupling rest on a further run, with no atom moved. All the others leave it out. In our tests on six compounds, our DFT code and VASP differed by 0.01 eV per atom on average in the coupling's effect on the formation energy.", "The hull is built from a list of measured and predicted phases of these elements, in the same method. Most of those were relaxed by a learned potential and then loosely by DFT, which in a few left the potential's cell as it was.", "In our tests the cohesive energies of 22 transition metals missed by 0.4 eV per atom on average, and a compound carries its elements' errors in proportion.", "The states at the Fermi level are averaged over about 0.1 eV.", "The formation energy is relative to fcc Ca, double hcp La, ferromagnetic fcc Ni and fcc Au.", "Our list of phases has no other structure of this formula, so none was compared."], "values": {"formation_energy_eV_per_atom": -0.518, "energy_above_hull_meV_per_atom": 58, "cohesive_energy_eV_per_atom": 4.04, "band_gap_eV": 0.0, "states_at_fermi_level_per_eV_per_atom": 0.75, "unenhanced_sommerfeld_coefficient_mJ_per_K2_per_mol_of_atoms": 1.77, "density_g_per_cm3": 7.43, "volume_Å3_per_atom": 24.3, "magnetic_order": "none", "formation_energy_with_spin_orbit_eV_per_atom": -0.533, "band_gap_with_spin_orbit_eV": 0.0, "states_at_fermi_level_with_spin_orbit_per_eV_per_atom": 0.71, "dimensions_of_bonding": 3, "is_polar": true, "nearest_neighbours_Å": {"Ni–Au": 2.73, "La–Ni": 3.0, "Ca–Au": 3.03}, "neighbours": {"Ca": "4 Au at 3.03 Å, 3 Ni (1 at 3.17 and 2 at 3.23 Å) and 6 La (2 at 3.82 and 4 at 3.85 Å)", "La": "4 Ni at 3.00 Å, 3 Au (2 at 3.14 and 1 at 3.28 Å) and 6 Ca (2 at 3.82 and 4 at 3.85 Å)", "Ni": "2 Au at 2.73 Å (102° apart), 4 La at 3.00 Å and 3 Ca (1 at 3.17 and 2 at 3.23 Å)", "Au": "2 Ni at 2.73 Å (102° apart), 4 Ca at 3.03 Å and 3 La (2 at 3.14 and 1 at 3.28 Å)"}, "lowest_mixture_of_other_formulas": [{"formula": "Ca3Au2", "space_group": "R-3", "share_of_atoms": 0.417, "formation_energy_eV_per_atom": -0.747, "structure_is_by_analogy": true}, {"formula": "La3Ni2Au2", "space_group": "C2/m", "share_of_atoms": 0.292, "formation_energy_eV_per_atom": -0.638, "structure_is_by_analogy": true}, {"formula": "LaNi", "space_group": "Cmcm", "share_of_atoms": 0.185, "formation_energy_eV_per_atom": -0.264, "structure_is_from": "the Materials Project"}, {"formula": "La7Ni16", "space_group": "I-42m", "share_of_atoms": 0.106, "formation_energy_eV_per_atom": -0.278, "structure_is_from": "the Materials Project"}], "energy_above_that_mixture_meV_per_atom": 58}, "structure": {"cell": {"a": 4.223, "b": 4.053, "c": 11.357}, "sites": [["Ca", "2a", 0, 0, 0], ["La", "2b", 0.5, 0, 0.2803], ["Ni", "2a", 0, 0, 0.721], ["Au", "2b", 0.5, 0, 0.5692]], "relaxed_in": "r²SCAN", "before_relaxation": {"source": "a calculated one from the Alexandria database", "space_group": "Amm2", "cell": {"a": 4.271, "b": 4.071, "c": 11.381}, "sites": [["Ca", "2a", 0, 0, 0], ["La", "2b", 0.5, 0, 0.2804], ["Ni", "2a", 0, 0, 0.7246], ["Au", "2b", 0.5, 0, 0.569]]}}, "notes_on_the_results": {"notes": ["No lower state came from starting with parallel or opposed spins."]}, "run_times": {"relaxation_and_ground_state": ["The learned potential PET-OMat, first guess at the structure, which DFT may not use (4 atoms): 8 s on 4 vCPUs (Intel Xeon).", "Our DFT code, r²SCAN single point, 11 runs: from 8 s (4 atoms, 324 k-points, light settings) to 39 s (8 atoms, 210 k-points, spin-polarised, light settings) on 4 vCPUs (AMD EPYC), summing to 3.1 min.", "Our DFT code, r²SCAN single point, 2 runs (8 atoms, spin-polarised, light settings): 16 s (200 k-points) and 17 s (270 k-points) on 16 vCPUs (AMD EPYC).", "Our DFT code, r²SCAN relaxation (4 atoms, 400 k-points, 6 steps): 30 s on 4 vCPUs (AMD EPYC).", "Our DFT code, r²SCAN relaxation (4 atoms, 2,112 k-points, 6 steps): 21 s on 16 vCPUs (AMD EPYC).", "Our DFT code, r²SCAN single point with band energies (4 atoms, 480 k-points, bands at 358 k-points): 28 s on 4 vCPUs (AMD EPYC).", "Our DFT code, r²SCAN single point with density of states (4 atoms, 1,500 k-points): 39 s on 4 vCPUs (AMD EPYC).", "Our DFT code, r²SCAN+SOC single point with density of states (4 atoms, 1,500 k-points): 31 s on 16 vCPUs (AMD EPYC).", "Together these used 42 vCPU-minutes."]}}